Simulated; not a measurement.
{"formula": "YPdAuIn", "space_group": "F-43m", "property": "relaxed structure and formation energy", "method": {"name": "r²SCAN", "program": "dft", "known_error": "On alloys and other crystals with few anions or none in our tests, it missed measured formation enthalpies by 0.05 eV per atom and volumes by 1.5% on average. Its competing phases and elements may have used any of our builds. Put on one zero, their energies agreed within 0.13 meV per atom in nine of ten, but about one magnetic run in fifty ended in another state."}, "notes": ["A learned potential took the relaxation's first steps, and DFT finished it. No distortion of lower symmetry was looked for, except any that an order of spins or orbitals brings, so the crystal may be unstable against one.", "The values with spin–orbit coupling rest on a further run, with no atom moved. All the others leave it out.", "The hull is built from a list of measured and predicted phases of these elements, in the same method. Most of those were relaxed by a learned potential and then loosely by DFT, which in a few left the potential's cell as it was.", "In our tests the cohesive energies of 22 transition metals missed by 0.4 eV per atom on average, and a compound carries its elements' errors in proportion.", "The states at the Fermi level are averaged over about 0.1 eV.", "The formation energy is relative to hcp Y (ferromagnetic in r²SCAN, unlike the real metal; the moments lower that metal by about 40 meV per Y atom), fcc Pd (ferromagnetic in r²SCAN, unlike the real metal; the moments lower that metal by about 10 meV per Pd atom), fcc Au and tetragonal In.", "Our list of phases has no other structure of this formula, so none was compared.", "The relaxed crystal is itself among the listed phases, one from the Materials Project."], "values": {"formation_energy_eV_per_atom": -0.806, "energy_above_hull_meV_per_atom": 41, "cohesive_energy_eV_per_atom": 4.32, "band_gap_eV": 0.0, "states_at_fermi_level_per_eV_per_atom": 0.47, "unenhanced_sommerfeld_coefficient_mJ_per_K2_per_mol_of_atoms": 1.12, "density_g_per_cm3": 10.47, "volume_Å3_per_atom": 20.11, "magnetic_order": "none", "formation_energy_with_spin_orbit_eV_per_atom": -0.812, "band_gap_with_spin_orbit_eV": 0.0, "states_at_fermi_level_with_spin_orbit_per_eV_per_atom": 0.47, "dimensions_of_bonding": 3, "is_polar": false, "nearest_neighbours_Å": {"Au–In": 2.97, "Pd–In": 2.97, "Y–Pd": 2.97}, "neighbours": {"Y": "4 Pd at 2.97 Å, 4 Au at 2.97 Å and 6 In at 3.43 Å", "Pd": "4 Y at 2.97 Å, 4 In at 2.97 Å and 6 Au at 3.43 Å", "Au": "4 In at 2.97 Å, 4 Y at 2.97 Å and 6 Pd at 3.43 Å", "In": "4 Pd at 2.97 Å, 4 Au at 2.97 Å and 6 Y at 3.43 Å"}, "lowest_mixture_of_other_formulas": [{"formula": "YPd3In2", "space_group": "Pnma", "share_of_atoms": 0.404, "formation_energy_eV_per_atom": -0.791, "structure_is_by_analogy": true}, {"formula": "YAu2", "space_group": "I4/mmm", "share_of_atoms": 0.288, "formation_energy_eV_per_atom": -0.919, "structure_is_from": "the Materials Project"}, {"formula": "Y3PdAu2In3", "space_group": "P-62m", "share_of_atoms": 0.26, "formation_energy_eV_per_atom": -0.907, "structure_is_from": "OQMD"}, {"formula": "Pd2In3", "space_group": "P-3m1", "share_of_atoms": 0.048, "formation_energy_eV_per_atom": -0.556, "structure_is_from": "the Materials Project"}], "energy_above_that_mixture_meV_per_atom": 41}, "structure": {"cell": {"a": 6.853}, "sites": [["Y", "4a", 0, 0, 0], ["Pd", "4c", 0.25, 0.25, 0.25], ["Au", "4d", 0.75, 0.75, 0.75], ["In", "4b", 0.5, 0.5, 0.5]], "relaxed_in": "r²SCAN", "before_relaxation": {"source": "a calculated one from the Materials Project", "space_group": "F-43m", "cell": {"a": 6.917}, "sites": [["Y", "4a", 0, 0, 0], ["Pd", "4c", 0.25, 0.25, 0.25], ["Au", "4d", 0.75, 0.75, 0.75], ["In", "4b", 0.5, 0.5, 0.5]]}}, "notes_on_the_results": {"notes": ["No lower state came from starting with parallel or opposed spins."]}, "run_times": {"relaxation_and_ground_state": ["The learned potential PET-MAD, first guess at the structure, which DFT may not use (4 atoms): 9 s on 4 vCPUs (Intel Xeon).", "r²SCAN single point, 8 runs: from 5 s (4 atoms, 432 k-points, light settings) to 21 s (8 atoms, 256 k-points, spin-polarised, light settings) on 4 vCPUs (AMD EPYC), summing to 78 s.", "r²SCAN relaxation, 2 runs (4 atoms, 4 steps): 9 s (8×8×8 k-mesh) and 20 s (14×14×14 k-mesh) on 4 vCPUs (AMD EPYC).", "r²SCAN single point with band energies (4 atoms, 8×8×8 k-mesh, bands at 108 k-points): 11 s on 4 vCPUs (AMD EPYC).", "r²SCAN single point with density of states (4 atoms, 12×12×12 k-mesh): 14 s on 4 vCPUs (AMD EPYC).", "r²SCAN+SOC single point with density of states (4 atoms, 12×12×12 k-mesh): 13 s on 16 vCPUs (AMD EPYC).", "Together these used 13 vCPU-minutes."]}}